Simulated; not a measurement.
{"compound": "Ti2(OiPr)6Cl2", "formula": "C18H42Cl2O6Ti2", "g_per_mol": 521.2, "ligands_with_charges_guessed_from_their_bond_lengths": {"OiPr": "CC(C)[O-], bound 4 by 1 O, 2 by 1 O to 2 metal atoms", "Cl": "[Cl-], bound by 1 Cl"}, "crystal": "The start is a measured structure (at 161 K, Timothy J. Boyle et al., 2008, doi:10.1021/ic801249b; COD 4306430). As it's used here, it's in P4_32_12 and is made of molecules, with 4 C18H42Cl2O6Ti2 in a primitive cell.", "method": "Plane-wave PAW DFT in VASP 6.6.1, at 520 eV, without spin–orbit coupling. rev-vdW-DF2 relaxed the crystal, with its cell and in its starting symmetry unless a mode at Γ proved clearly unstable, and the free molecule. r²SCAN-D4, r²SCAN+rVV10 and, in all but the dearest crystals, PBE0-D4 are single points on those structures. The compound is taken to stay this crystal and to evaporate whole: melting, other crystal forms, the loss of a ligand and decomposition weren't calculated, so a value doesn't show that it can be sublimed. Each molecule is in a cube that keeps it over 9 Å from its images, with a dipole correction. The crystal's k-mesh is 2×2×1 for its energies, in a primitive cell of 11.4×11.4×21.4 Å, and repeats over at least 10.5 Å for its relaxation. PBE0's exact exchange is cut off at 7 Å in both phases. No other size of molecule was tried in the vapour. Every method shares rev-vdW-DF2's harmonic vibrations. The crystal has no thermal expansion or disorder, which overstates the entropy of sublimation and the pressure. The gas is ideal, with one conformer and any mirror image. Above its melting point the real pressure is the liquid's, which is lower. The vibrations come from finite differences, of 0.007 Å in the gas and 0.015 Å in the crystal, in a cell of 280 atoms at one k-point, with Phonopy and no dipole–dipole correction. Imaginary modes count as real, and none as under 8 cm⁻¹. By our own approximation, each group that can turn has a weak further spring, so that its entropy tends to a free rotor's and doesn't grow without limit.", "known_errors": ["In a check against measurements, rev-vdW-DF2 met our marks for enthalpies and temperatures, but missed our mark for changes between like compounds. They're mostly halides, carbonyls, cyclopentadienyls and β-diketonates, with no amide or alkoxide. Some vibrations, single points and gases' shapes were redone after its first scores.", "On 69 measured crystals the enthalpy's mean error was 13% in rev-vdW-DF2, 13% in r²SCAN-D4, 19% in r²SCAN+rVV10 and 11% in PBE0-D4, with biases of +8%, +3%, +17% and +3%. Part of that is the measurements', as two of one compound differ by 13% on average, in the 39 that have several. In rev-vdW-DF2 the change between 92 like pairs was off by 14 kJ/mol (81% of its mean size), with the right sign in 40 of the 53 changes of 10 kJ/mol or more.", "On 29, the kelvins at which a measured pressure is reached were off by 8%, 12%, 8% and 12%, in that order of methods, and the pressures by a mean 1.0, 1.6, 1.0 and 1.7 powers of ten. For the 16 metal-organics, hypothetical packings included, log10 of the calculated pressure over the measured one averaged +1.2, +1.9, +0.1 and +2.4, and 9 M(acac)3's entropies of sublimation were 12 to 20% too high, which r²SCAN+rVV10's high enthalpies offset.", "Hypothetical packings were off by 24% in 25 enthalpies and 15% in 6 temperatures, in rev-vdW-DF2. The worst temperature, ZrBr4's, was off by -44%.", "A second DFT program, our DFT code, repeated 44 early crystals' static energies on the same structures. It differed by a mean 1.5% in r²SCAN+rVV10, but was always lower in rev-vdW-DF2: by 4 to 7% for compounds with carbon, and by up to 18% for halides.", "In small crystals, 680 eV (six tested) or finer grids (five) moved the static energies by 0.6% at most. Another 3 Å on the least vacuum and the mesh's least repeat (eleven) moved them by up to 0.3%, or 2% in SbI3. A larger cell for the vibrations moved six crystals' entropies by up to 1.6%, and their lowest optical modes by up to 7%, but in 39 whose first cell had forces of over 0.04 eV/Å it moved the entropy by up to 6%, and in 17 of those a low mode by 10 to 58%. ", "For a random 30 early molecules of over 35 atoms, a longer search of the gas's shapes, from another seed, gained at most 0.6 kJ/mol (0.3% of the static energy). "], "spin": {"net_unpaired_electrons": "0", "about": "No other spin of the crystal's own molecule was calculated. The monomer's spin was chosen separately."}, "sublimation": [{"change": "Ti2(OiPr)6Cl2, crystal → Ti2(OiPr)6Cl2, gas", "static_energy_kJ_per_mol": {"rev-vdW-DF2": 138.4, "r²SCAN-D4": 119.0, "r²SCAN+rVV10": 139.2, "PBE0-D4": 116.0, "range": "23.2 kJ/mol, 18% of their mean size"}, "enthalpy_at_298_K_kJ_per_mol": {"rev-vdW-DF2": 135.4, "r²SCAN-D4": 116.0, "r²SCAN+rVV10": 136.2, "PBE0-D4": 113.1, "range": "23.1 kJ/mol, 18% of their mean size"}, "entropy_at_298_K_and_1_bar_J_per_mol_K": 245, "zero_point_change_kJ_per_mol": -1.6}, {"change": "1/2 Ti2(OiPr)6Cl2, crystal → TiC9ClH21O3 (the monomer), gas", "static_energy_kJ_per_mol": {"rev-vdW-DF2": 113.9, "r²SCAN-D4": 107.8, "r²SCAN+rVV10": 124.4, "PBE0-D4": 96.2, "range": "28.2 kJ/mol, 26% of their mean size"}, "enthalpy_at_298_K_kJ_per_mol": {"rev-vdW-DF2": 109.5, "r²SCAN-D4": 103.4, "r²SCAN+rVV10": 119.9, "PBE0-D4": 91.8, "range": "28.1 kJ/mol, 26% of their mean size"}, "entropy_at_298_K_and_1_bar_J_per_mol_K": 277, "zero_point_change_kJ_per_mol": -4.5}], "vapour_pressure_over_the_crystal": {"°C": [0, 25, 50, 100], "log10_Pa": {"r²SCAN-D4": [1.4, 2.8, 5.0], "r²SCAN+rVV10": [-3.5, 0.1, 2.7], "PBE0-D4": [1.9, 3.4, 4.6, 6.6]}, "K_at_which_it_is_133_Pa_(1_Torr)": {"rev-vdW-DF2": 330, "r²SCAN-D4": 311, "r²SCAN+rVV10": 361, "PBE0-D4": 276, "range": "85 K, 27% of their mean size"}, "share_of_the_molecules_there": {"Ti2(OiPr)6Cl2": {"rev-vdW-DF2": 1.6e-06, "r²SCAN-D4": 0.00015, "r²SCAN+rVV10": 9.1e-05, "PBE0-D4": 1.9e-06}, "TiC9ClH21O3 (the monomer)": {"rev-vdW-DF2": 1.0, "r²SCAN-D4": 1.0, "r²SCAN+rVV10": 1.0, "PBE0-D4": 1.0}}}, "parts_of_the_first_static_energy_kJ_per_mol": {"parting_the_rigid_molecules_in_rev-vdW-DF2": 145.3, "their_relaxing_in_the_gas_in_rev-vdW-DF2": -6.9, "the_D4_term_of_r²SCAN-D4": 78.7, "the_D4_term_of_PBE0-D4": 121.8}, "in_rev-vdW-DF2": {"mean_bonds_Å": {"measured": {"Ti–Cl": 2.315, "Ti–O": 1.883, "Ti to Ti (bridged, and perhaps no bond)": 3.211}, "relaxed_crystal": {"Ti–Cl": 2.335, "Ti–O": 1.907, "Ti to Ti (bridged, and perhaps no bond)": 3.211}, "gas": {"Ti–Cl": 2.302, "Ti–O": 1.913, "Ti to Ti (bridged, and perhaps no bond)": 3.245}}, "crystal": {"density_g_per_cm3": 1.239, "short_contacts_between_molecules_Å": {"H···H": 1.99, "Cl···H": 2.82, "C···H": 2.88}, "lowest_optical_modes_at_Γ_cm-1": "6i 3 10 10 12 19 19 21 23 26 26 27", "space_group": "P4_32_12", "hall_symbol": "P 4nw 2abw", "cell_Å_and_degrees": [11.42, 11.42, 21.416, 90.0, 90.0, 90.0], "fractional_sites": "Ti 0.3717 0.5655 0.0167; Cl 0.3957 0.7399 0.9612; O 0.3203 0.6450 0.0832; O 0.2421 0.4865 0.9951; O 0.4659 0.4862 0.9432; C 0.1998 0.7147 0.1672; C 0.3770 0.8291 0.1299; C 0.0863 0.3469 0.0069; C 0.0471 0.5592 0.9789; C 0.3848 0.3742 0.8556; C 0.5162 0.5527 0.8393; C 0.2760 0.7489 0.1119; C 0.1232 0.4742 0.0155; C 0.4230 0.4940 0.8790; H 0.2524 0.6683 0.2026; H 0.1283 0.6568 0.1522; H 0.1614 0.7931 0.1892; H 0.3429 0.9112 0.1499; H 0.4299 0.8498 0.0886; H 0.4331 0.7866 0.1652; H 0.9953 0.3350 0.0230; H 0.1439 0.2883 0.0338; H 0.0913 0.3224 0.9572; H 0.0759 0.6502 0.9864; H 0.9550 0.5510 0.9934; H 0.0534 0.5397 0.9285; H 0.4600 0.3143 0.8516; H 0.3440 0.3828 0.8092; H 0.3191 0.3358 0.8872; H 0.5403 0.6372 0.8603; H 0.5947 0.4970 0.8355; H 0.4823 0.5697 0.7921; H 0.2219 0.7931 0.0760; H 0.1204 0.4971 0.0659; H 0.3455 0.5518 0.8813"}, "gas": {"Ti2(OiPr)6Cl2": {"search": "The learned potential OrbMol-v2 relaxed 56 shaken starts, with any groups turned, and no other isomer tried. DFT relaxed the shape that it has in the crystal's start, and the potential's lowest. The second ended lower, by 2.1 kJ/mol.", "ligand_atoms_at_bonding_distance": "Ti has 1 Cl and 4 O (×2)", "dipole_D": 4.42, "symmetry_within_0.3_Å": {"symmetry_number": 2, "is_chiral": true}, "lowest_modes_cm-1": "16 23 24 31 32 37 41 47 48 54 57 58", "structure_Å": "Ti 1.262 0.410 0.975; Ti -1.043 -0.917 -0.884; Cl 3.317 -0.565 0.622; Cl -1.827 -2.893 -0.001; O 1.526 0.655 2.728; O 1.212 2.126 0.421; O -1.178 -1.462 -2.583; O -2.293 0.384 -0.871; O 0.774 -0.235 -0.978; O -0.497 -0.410 1.094; C 2.716 -0.762 4.279; C 3.160 1.729 4.122; C 0.251 4.322 0.432; C 2.746 3.949 0.735; C -0.806 -3.672 -3.483; C -2.897 -2.339 -4.013; C -3.177 2.471 -1.651; C -4.610 0.378 -1.511; C 0.741 1.231 -2.928; C 2.094 -0.931 -2.908; C -1.758 1.130 2.505; C -1.166 -1.223 3.295; C 2.119 0.618 4.021; C 1.341 3.424 1.006; C -1.400 -2.287 -3.721; C -3.227 0.954 -1.791; C 1.560 0.245 -2.107; C -1.525 -0.326 2.121; H 3.518 -0.968 3.555; H 1.951 -1.545 4.180; H 3.133 -0.807 5.297; H 3.613 1.736 5.125; H 2.703 2.713 3.940; H 3.955 1.565 3.378; H -0.743 3.891 0.621; H 0.383 4.432 -0.656; H 0.294 5.321 0.892; H 3.501 3.261 1.142; H 2.884 4.939 1.198; H 2.911 4.045 -0.350; H -1.310 -4.158 -2.635; H 0.267 -3.605 -3.257; H -0.935 -4.295 -4.382; H -3.090 -2.951 -4.907; H -3.298 -1.330 -4.188; H -3.428 -2.788 -3.159; H -2.157 2.842 -1.829; H -3.486 2.769 -0.636; H -3.855 2.948 -2.375; H -4.596 -0.718 -1.598; H -5.347 0.779 -2.224; H -4.930 0.642 -0.491; H 1.372 1.678 -3.713; H 0.365 2.039 -2.282; H -0.112 0.730 -3.412; H 2.786 -0.567 -3.684; H 2.642 -1.620 -2.250; H 1.276 -1.475 -3.400; H -0.872 1.553 3.002; H -2.612 1.201 3.196; H -1.987 1.724 1.607; H -0.275 -0.849 3.817; H -2.003 -1.250 4.010; H -0.977 -2.247 2.943; H 1.306 0.812 4.750; H 1.192 3.317 2.099; H -0.879 -1.802 -4.572; H -2.909 0.669 -2.814; H 2.414 0.781 -1.658; H -2.441 -0.718 1.647"}, "TiC9ClH21O3 (the monomer)": {"search": "The learned potential OrbMol-v2 relaxed 56 shaken starts, with its groups turned and its ligands swung about the metal. DFT relaxed the shape that it has in the crystal's start, and the potential's lowest. The second ended lower, by 0.8 kJ/mol.", "net_unpaired_electrons": 0, "ligand_atoms_at_bonding_distance": "Ti has 1 Cl and 3 O", "dipole_D": 4.5, "symmetry_within_0.3_Å": {"symmetry_number": 3, "is_chiral": true}, "structure_Å": "Ti 0.210 0.301 -0.358; Cl 1.135 1.626 -1.934; O 1.285 0.227 1.075; O -1.382 0.965 0.130; O -0.014 -1.352 -1.016; C 1.859 2.021 2.573; C 0.251 0.183 3.262; C -3.166 -0.602 0.596; C -3.366 1.161 -1.219; C 0.373 -3.221 0.471; C 1.694 -2.914 -1.674; C 1.490 0.548 2.452; C -2.802 0.811 0.153; C 0.353 -2.732 -0.973; H 1.016 2.650 2.245; H 2.731 2.253 1.946; H 2.098 2.274 3.617; H 0.420 0.380 4.332; H 0.006 -0.883 3.140; H -0.610 0.783 2.926; H -2.730 -0.824 1.582; H -2.783 -1.335 -0.131; H -4.258 -0.713 0.665; H -3.051 2.170 -1.519; H -4.466 1.125 -1.203; H -3.002 0.443 -1.971; H 1.139 -2.676 1.044; H 0.606 -4.297 0.508; H -0.605 -3.061 0.949; H 1.652 -2.515 -2.697; H 2.484 -2.379 -1.122; H 1.962 -3.980 -1.722; H 2.344 -0.072 2.789; H -3.179 1.537 0.900; H -0.430 -3.277 -1.535"}}}, "doubts": ["Some of these results are doubtful; see the notes after them."], "notes_on_the_results": {"doubts": ["Free TiC9ClH21O3 (the monomer) has 3 modes under 15 cm⁻¹ in size. Unless it's only a group's turning, such a mode swings too far in the harmonic model, and each may overstate the pressure two to four times."]}, "run_times": ["r²SCAN single point on a molecule, to choose its spin, in VASP (70 atoms): 143 s on 32 vCPUs (AMD EPYC).", "rev-vdW-DF2 relaxation of a crystal and its cell in VASP (280 atoms): 2,753 s on 32 vCPUs (AMD EPYC).", "rev-vdW-DF2 force constants of a crystal by finite differences in VASP, 11 runs (280 atoms): 2,042 to 2,826 s each on 32 vCPUs (AMD EPYC, Intel Xeon).", "phonons and free energies from the force constants, in Phonopy (280 atoms): 12 s on 4 vCPUs (AMD EPYC).", "single points on a crystal, up to r²SCAN+rVV10, in VASP (280 atoms): 1,225 s on 32 vCPUs (AMD EPYC).", "single points on a crystal, up to PBE0, in VASP (280 atoms): 12,933 s on 32 vCPUs (Intel Xeon).", "rev-vdW-DF2 single point on a molecule in its crystal's shape, in VASP (70 atoms): 152 s on 32 vCPUs (AMD EPYC).", "a search of a molecule's shapes, with the learned potential OrbMol-v2, 3 runs (35 to 70 atoms): 170 to 523 s each on 8 vCPUs (AMD EPYC).", "rev-vdW-DF2 relaxation of a molecule in VASP, 2 runs (70 atoms): 922 to 1,294 s each on 32 vCPUs (AMD EPYC).", "rev-vdW-DF2 force constants of a molecule by finite differences in VASP, 8 runs (70 atoms): 1,285 to 2,927 s each on 32 vCPUs (AMD EPYC, Intel Xeon).", "single points on a molecule, up to r²SCAN+rVV10, in VASP (70 atoms): 518 s on 32 vCPUs (AMD EPYC).", "single points on a molecule, up to PBE0, in VASP (70 atoms): 944 s on 32 vCPUs (Intel Xeon).", "r²SCAN single point on a molecule, to choose its spin, in VASP (35 atoms): 57 s on 16 vCPUs (AMD EPYC).", "rev-vdW-DF2 relaxation of a molecule in VASP, 2 runs (35 atoms): 454 to 1,518 s each on 16 vCPUs (Intel Xeon).", "rev-vdW-DF2 force constants of a molecule by finite differences in VASP, 2 runs (35 atoms): 1,604 to 2,907 s each on 16 vCPUs (AMD EPYC).", "single points on a molecule, up to r²SCAN+rVV10, in VASP (35 atoms): 428 s on 16 vCPUs (AMD EPYC).", "single points on a molecule, up to PBE0, in VASP (35 atoms): 299 s on 16 vCPUs (AMD EPYC)."]}